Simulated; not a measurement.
{"formula": "MgIn9Ga2", "space_group": "P4/mmm", "property": "Bader charges", "method": {"name": "r²SCAN, with Bader's analysis of the density", "program": "our DFT code", "known_error": "In our tests on over 100 crystals, our DFT code's and VASP's mean charges of an element differed by 0.01 e in the median, and by about 0.3 e at most, in perchlorates, where our DFT code's match a calculation with all the electrons."}, "notes": ["Sites are numbered by element in the order of the structure's list, and are given only where an element's atoms differ by 0.05 e or more.", "A Bader charge is not an oxidation state: in a salt it's usually smaller, and in an alloy it also counts how the atoms share the space.", "Our own script averages the atoms' charges, and gives any maximum of the density on a bond between two like atoms of a non-metal or metalloid to those atoms.", "Electrons between the atoms, as in an electride, count as an atom's unless the density has a maximum there."], "structure": {"cell": {"a": 4.579, "c": 13.912}, "sites": [["Mg", "1a", 0, 0, 0], ["In", "1c", 0.5, 0.5, 0], ["In", "2e", 0, 0.5, 0.5], ["In", "2h", 0.5, 0.5, 0.3317], ["In", "4i", 0, 0.5, 0.1668], ["Ga", "2g", 0, 0, 0.3348]], "relaxed_in": "r²SCAN", "starting_structure": "a calculated one from the Alexandria database"}, "values": {"mean_charges_e": {"Mg": 1.42, "In": -0.13, "Ga": -0.12}, "charges_of_unlike_sites_e": {"In1": -0.51, "In2": 0.04, "In3": 0.05, "In4": -0.21}, "mean_basin_volumes_Å3": {"Mg": 8.6, "In": 26.5, "Ga": 22.5}}, "ground_state": {"method": "r²SCAN", "program": "our DFT code", "energy_above_hull_meV_per_atom": 71, "magnetic_order": "none"}, "run_times": {"this_property": ["Our DFT code, r²SCAN single point with Bader charges (12 atoms, 288 k-points): 35 s on 4 vCPUs (Intel Xeon)."]}}